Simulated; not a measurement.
{"formula": "Au3SiBi", "space_group": "Imma", "property": "Bader charges", "method": {"name": "r²SCAN, with Bader's analysis of the density", "program": "our DFT code", "known_error": "In our tests on over 100 crystals, our DFT code's and VASP's mean charges of an element differed by 0.01 e in the median, and by about 0.3 e at most, in perchlorates, where our DFT code's match a calculation with all the electrons."}, "notes": ["Sites are numbered by element in the order of the structure's list, and are given only where an element's atoms differ by 0.05 e or more.", "A Bader charge is not an oxidation state: in a salt it's usually smaller, and in an alloy it also counts how the atoms share the space.", "Our own script averages the atoms' charges, and gives any maximum of the density on a bond between two like atoms of a non-metal or metalloid to those atoms.", "Electrons between the atoms, as in an electride, count as an atom's unless the density has a maximum there.", "The values leave out spin–orbit coupling."], "values": {"mean_charges_e": {"Au": -0.57, "Si": 1.09, "Bi": 0.63}, "charges_of_unlike_sites_e": {"Au1": -0.77, "Au2": -0.49, "Au3": -0.46}, "mean_basin_volumes_Å3": {"Au": 22.5, "Si": 12.4, "Bi": 25.4}}, "structure": {"cell": {"a": 4.279, "b": 4.375, "c": 22.465}, "sites": [["Au", "4e", 0, 0.25, 0.0431], ["Au", "4e", 0, 0.25, 0.2957], ["Au", "4e", 0, 0.25, 0.7999], ["Si", "4e", 0, 0.25, 0.1499], ["Bi", "4e", 0, 0.25, 0.558]], "relaxed_in": "r²SCAN", "starting_structure": "a calculated one from the Alexandria database"}, "ground_state": {"method": "r²SCAN", "program": "our DFT code", "energy_above_hull_meV_per_atom": 43, "magnetic_order": "none"}, "notes_on_the_results": {"notes": ["The remaining notes are on the crystal's structure and ground state.", "The crystal's relaxation began in space group C2/m with 10 atoms in the primitive cell, and ended within 0.03 Å of the higher symmetry of space group Imma."]}, "run_times": {"this_property": ["Our DFT code, r²SCAN single point with Bader charges (10 atoms, 480 k-points): 16 s on 16 vCPUs (AMD EPYC)."]}}